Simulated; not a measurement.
{"property": "core-level binding energies and their shifts (XPS)", "surface": "bare β-Si₃N₄(0001)", "species": "What this step leaves on the surface.", "step": "Dissociative adsorption, on bare β-Si₃N₄(0001): SiMe₃(NMe₂) dissociates at its bond to NMe₂", "equation": "SiMe₃(NMe₂) → SiMe₃* + NMe₂*", "notation": "A star marks what is bound to the surface. Me is methyl and NMe₂ is dimethylamido.", "molecules": ["SiMe₃(NMe₂), (dimethylamino)trimethylsilane (DMATMS)"], "structure_from": "r²SCAN+rVV10 in our DFT code relaxed it, after a search with a learned potential. In that functional the step's energy is -3.38 eV, where a negative one is downhill. That doesn't show that the step occurs, and the product may have lower forms.", "series": ["Core levels after a step on several surfaces: SiMe₃(NMe₂) dissociates at its bond to NMe₂, changing the surface", "Core levels after a step on bare β-Si₃N₄(0001): a precursor of Si dissociates at its bond to NMe₂, changing the rest of the precursor"], "slab": "The slab was cut from the bulk crystal, with five atomic planes. Its lowest layers are held at the bulk's places, and their cut bonds are capped with H. Its top was annealed with the learned potential PET-MAD-S 1.6, and r²SCAN+rVV10 then chose among several forms. Here its cell has 46 Si, 61 N, 33 H and 5 C in all, on 1.50 nm², which makes 0.67 of the added species per nm². This is the cleaved face, whose threefold Si and twofold N atoms have states in the gap. The crystal's own narrow channels run straight through the slab, to its held back. The clean face is metastable, as a rearranged form of a slab of 123 atoms lies about 1.5 eV lower in r²SCAN+rVV10.", "definition": "A binding energy is the energy that takes one electron out of that atom's core shell, with the other electrons relaxed and the nuclei held, as in the main line of an X-ray photoelectron spectrum (XPS). It counts from the clean face's vacuum level, with the substrate's own lines held where they are on the clean face, as spectra are aligned in practice. A measured spectrum counts from the sample's Fermi level, and so lies several eV lower, so it's the distances between the lines here, the substrate's included, that compare with one. A shift is this line less the other, so that a positive one is a higher binding energy. Its initial-state part is the change in the depth of the shell's Kohn–Sham level without a hole, and its final-state part is the rest, which is negative where the hole is better screened. Satellites, multiplets and vibrations are left out.", "method": "Plane-wave PAW DFT in VASP 6.6.1, in r²SCAN, HSE06 and PBEsol, all on that one structure, with a cutoff of 450 eV, real-space projectors, Gaussian smearing of 0.05 eV, the Γ point, and the Coulomb kernel cut off across the vacuum. The PAW files are Si_GW, N_GW, H and C. Each energy is the difference of two self-consistent total energies, with and without the hole (ΔSCF). The hole is spherical and has no spin, and the rest of the core is frozen. The runs have no spin. The electron leaves the slab. Our own classical correction turns the thin slab, with a hole in every cell, into a thick solid with one hole. It treats the hole as a charge in a layered dielectric (after Komsa and Pasquarello, Phys. Rev. Lett. 110, 095505, 2013), whose permittivity is the slab's own answer to a field in r²SCAN. With a hole the bands' fillings are held, with few or no empty bands, so VASP's warnings of too few bands and of their order are expected. The energy is minimised until a step gains under 3 meV, or for at most 16 steps (twice, if those still gain over 30), in PBEsol from the ground state's orbitals, and then in each other functional from the last one's. That aims at the state which grows out of the ground state, though where the hole pulls an empty level down, electrons can drift into it. Charges are Bader's, from critic2, and count the hole's own. They're only a rough guide to a shift, since a hole makes its atom's basin swell, and the border between two atoms of one element moves easily. So a species' gain of Bader electrons overstates what the hole draws from the slab, most of all where its atom is bonded to the surface. A bond here is a distance within about 0.4 Å of the sum of two covalent radii. For H that is 0.3 Å, so a line's fragment may be named without an H that bridges to the surface.", "scale": "The calculation gives only differences, so each functional is made to match one measured line of each element, which no shift depends on: Si 2p3/2 at 107.1 eV in SiH4 gas (our estimate from the 107.3 eV that Ozaki et al., 2016 give for Si 2p, which we take for the doublet's centre); N 1s at 405.52 eV in NH3 gas (as given by Jana and Herbert, 2023); C 1s at 290.84 eV in CH4 gas (as given by Wang and Chong, 2025).", "known_errors": "Our lab check was on OH, water and small molecules on oxides, half of them on TiO₂. r²SCAN missed 14 measured shifts between two lines of one element in one sample by 0.30 eV on average, or 11% of their mean size (HSE06 by 0.31 eV and PBEsol by 0.29 eV), and by 1.1 at most, and had the right sign in 14 of the 14 of 0.2 eV or more. It missed 4 distances between lines of unlike elements by 0.34 eV on average, or 0.16% (HSE06 by 0.26 eV and PBEsol by 0.53 eV), and by 0.5 at most. That met our own marks. It had no case like this one, with such a species on this sort of substrate, so these values' errors may be larger. On the molecules by which we chose the PAW files, r²SCAN's shifts differed on average from those of all-electron PySCF, whose whole core relaxes, by 0.18 eV for Si (7%; 6 molecules; 0.11 eV in the final-state part alone), 0.04 eV for N (1%; 8 molecules; 0.02 eV in the final-state part alone) and 0.05 eV for C (1%; 10 molecules; 0.03 eV in the final-state part alone). In tests on a few insulators and semiconductors, a line moved by 0.03 eV on average and 0.16 at most with the holes twice as far apart, at the same coverage (21 holes, in PBEsol); by 0.03 eV on average and 0.10 at most with a thicker slab (9 holes, in PBEsol); by 0.01 eV on average and 0.08 at most with a finer k-mesh (15 holes, in PBEsol); by 0.03 eV on average and 0.13 at most with a cutoff of 600 eV and exact projectors (9 holes, in r²SCAN). Between our thin slabs of one compound, the distance of the substrate's own lines from each other varies by up to about 0.4 eV (0.7 in SrTiO₃). No shift of a surface species from a free molecule was checked against measurements, and such a one also has the error of the face's vacuum level. The lines are for this coverage, and include the field of the species in the other cells. In three PBEsol tests outside metals, a quarter of the coverage moved a line by 0.14 to 0.37 eV, or 14 to 27% of the species' change to the vacuum level. A line also depends on its structure: bonds 0.02 Å shorter moved one molecule's Hf 4f by 0.22 eV.", "substrate": {"about": "Its own lines are of a hole on one atom near the clean slab's middle, which is only 3 Å under its outermost atoms, moved by their initial-state shifts to the mean of that element's atoms there.", "binding_energy_eV": {"Si 2p3/2": {"r²SCAN": 106.81, "HSE06": 106.81, "PBEsol": 106.73}, "N 1s": {"r²SCAN": 402.64, "HSE06": 402.66, "PBEsol": 402.81}}, "standard_deviation_of_those_atoms'_levels_in_r²SCAN_eV": {"Si": 0.15, "N": 0.25}, "electronic_permittivity_in_the_slab's_middle_in_r²SCAN": 4.3, "change_of_the_vacuum_level_from_the_clean_face's_in_r²SCAN_eV": -0.83}, "lines": [{"line": "Si 2p3/2", "atom": "Si1", "which_is": "Si in C3H9Si, bonded to 3 C, and to N of the surface", "atoms_like_it_with_itself": 1, "bond_lengths_ang": {"C": [1.86, 1.87, 1.92], "surface N": [1.79]}, "height_over_the_clean_face's_outermost_heavy_atom_ang": 1.4, "binding_energy_eV": {"r²SCAN": 106.65, "HSE06": 106.67, "PBEsol": 106.62}, "shifts": [{"from": "the substrate's own line", "eV": {"r²SCAN": -0.16, "HSE06": -0.14, "PBEsol": -0.1}, "initial-state_part_in_r²SCAN_eV": -0.24, "final-state_part_in_r²SCAN_eV": 0.08}, {"from": "free SiMe3(NMe2)'s Si bonded to N and 3 C", "eV": {"r²SCAN": 0.8, "HSE06": 0.79, "PBEsol": 0.76}, "initial-state_part_in_r²SCAN_eV": 2.1, "final-state_part_in_r²SCAN_eV": -1.3}], "in_r²SCAN": {"bader_charge_without_and_with_the_hole_e": [2.83, 2.0], "species'_gain_of_bader_electrons_with_the_hole": 0.4, "correction_for_the_hole's_images_already_included_eV": 2.11}}, {"line": "N 1s", "atom": "N2", "which_is": "N in C2H6N, bonded to 2 C, and to Si of the surface", "atoms_like_it_with_itself": 1, "bond_lengths_ang": {"C": [1.45, 1.45], "surface Si": [1.7]}, "height_over_the_clean_face's_outermost_heavy_atom_ang": 1.3, "binding_energy_eV": {"r²SCAN": 403.78, "HSE06": 403.78, "PBEsol": 403.95}, "shifts": [{"from": "the substrate's own line", "eV": {"r²SCAN": 1.14, "HSE06": 1.12, "PBEsol": 1.14}, "initial-state_part_in_r²SCAN_eV": 0.6, "final-state_part_in_r²SCAN_eV": 0.54}, {"from": "free SiMe3(NMe2)'s N bonded to 2 C and Si", "eV": {"r²SCAN": 0.05, "HSE06": 0.01, "PBEsol": 0.07}, "initial-state_part_in_r²SCAN_eV": 1.31, "final-state_part_in_r²SCAN_eV": -1.26}], "in_r²SCAN": {"bader_charge_without_and_with_the_hole_e": [-1.58, -1.34], "species'_gain_of_bader_electrons_with_the_hole": 0.21, "correction_for_the_hole's_images_already_included_eV": 2.11}}, {"line": "C 1s", "atom": "C3", "which_is": "C in C3H9Si, bonded to 3 H and Si, and to Si of the surface", "atoms_like_it_with_itself": 1, "bond_lengths_ang": {"H": [1.09, 1.1, 1.13], "Si": [1.92], "surface Si": [2.18]}, "height_over_the_clean_face's_outermost_heavy_atom_ang": 1.4, "binding_energy_eV": {"r²SCAN": 290.42, "HSE06": 290.44, "PBEsol": 290.43}, "shifts": [{"from": "free SiMe3(NMe2)'s C bonded to 3 H and Si", "eV": {"r²SCAN": 0.75, "HSE06": 0.75, "PBEsol": 0.69}, "initial-state_part_in_r²SCAN_eV": 2.45, "final-state_part_in_r²SCAN_eV": -1.7}], "in_r²SCAN": {"bader_charge_without_and_with_the_hole_e": [-1.04, -1.58], "species'_gain_of_bader_electrons_with_the_hole": 0.24, "correction_for_the_hole's_images_already_included_eV": 2.06}}, {"line": "C 1s", "atom": "C4", "which_is": "C in C3H9Si, bonded to 3 H and Si", "atoms_like_it_with_itself": 1, "bond_lengths_ang": {"H": [1.08, 1.09, 1.1], "Si": [1.86]}, "height_over_the_clean_face's_outermost_heavy_atom_ang": 1.7, "binding_energy_eV": {"r²SCAN": 289.2, "HSE06": 289.2, "PBEsol": 289.25}, "shifts": [{"from": "free SiMe3(NMe2)'s C bonded to 3 H and Si", "eV": {"r²SCAN": -0.48, "HSE06": -0.49, "PBEsol": -0.49}, "initial-state_part_in_r²SCAN_eV": 0.84, "final-state_part_in_r²SCAN_eV": -1.32}], "in_r²SCAN": {"bader_charge_without_and_with_the_hole_e": [-0.77, -1.41], "species'_gain_of_bader_electrons_with_the_hole": 0.16, "correction_for_the_hole's_images_already_included_eV": 2.14}}, {"line": "C 1s", "atom": "C5", "which_is": "C in C3H9Si, bonded to 3 H and Si", "atoms_like_it_with_itself": 1, "bond_lengths_ang": {"H": [1.08, 1.09, 1.09], "Si": [1.87]}, "height_over_the_clean_face's_outermost_heavy_atom_ang": 2.9, "binding_energy_eV": {"r²SCAN": 289.77, "HSE06": 289.78, "PBEsol": 289.82}, "shifts": [{"from": "free SiMe3(NMe2)'s C bonded to 3 H and Si", "eV": {"r²SCAN": 0.1, "HSE06": 0.09, "PBEsol": 0.08}, "initial-state_part_in_r²SCAN_eV": 1.26, "final-state_part_in_r²SCAN_eV": -1.16}], "in_r²SCAN": {"bader_charge_without_and_with_the_hole_e": [-0.72, -1.4], "species'_gain_of_bader_electrons_with_the_hole": 0.17, "correction_for_the_hole's_images_already_included_eV": 2.28}}, {"line": "C 1s", "atom": "C6", "which_is": "C in C2H6N, bonded to 3 H and N", "atoms_like_it_with_itself": 2, "bond_lengths_ang": {"H": [1.09, 1.1, 1.1], "N": [1.45]}, "height_over_the_clean_face's_outermost_heavy_atom_ang": 2.2, "binding_energy_eV": {"r²SCAN": 290.79, "HSE06": 290.78, "PBEsol": 290.78}, "shifts": [{"from": "free SiMe3(NMe2)'s C bonded to 3 H and N", "eV": {"r²SCAN": -0.37, "HSE06": -0.39, "PBEsol": -0.36}, "initial-state_part_in_r²SCAN_eV": 0.75, "final-state_part_in_r²SCAN_eV": -1.12}], "in_r²SCAN": {"bader_charge_without_and_with_the_hole_e": [0.37, -0.76], "species'_gain_of_bader_electrons_with_the_hole": 0.14, "range_of_the_like_atoms'_initial-state_shifts_from_this_one_eV": [0.0, 0.22], "correction_for_the_hole's_images_already_included_eV": 2.2}}, {"line": "Si 2p3/2", "atom": "Si7", "which_is": "surface Si bonded to 3 N, and to N of the species", "atoms_like_it_with_itself": 1, "bond_lengths_ang": {"N": [1.74, 1.76, 1.8], "species N": [1.7]}, "height_over_the_clean_face's_outermost_heavy_atom_ang": -0.1, "binding_energy_eV": {"r²SCAN": 107.2, "HSE06": 107.22, "PBEsol": 107.09}, "shifts": [{"from": "the substrate's own line", "eV": {"r²SCAN": 0.39, "HSE06": 0.41, "PBEsol": 0.36}, "initial-state_part_in_r²SCAN_eV": 0.33, "final-state_part_in_r²SCAN_eV": 0.06}], "in_r²SCAN": {"bader_charge_without_and_with_the_hole_e": [3.07, 2.99], "correction_for_the_hole's_images_already_included_eV": 1.96}}, {"line": "N 1s", "atom": "N8", "which_is": "surface N bonded to 2 Si, and to Si of the species", "atoms_like_it_with_itself": 1, "bond_lengths_ang": {"Si": [1.74, 1.76], "species Si": [1.79]}, "height_over_the_clean_face's_outermost_heavy_atom_ang": -0.1, "binding_energy_eV": {"r²SCAN": 403.06, "HSE06": 403.09, "PBEsol": 403.21}, "shifts": [{"from": "the substrate's own line", "eV": {"r²SCAN": 0.42, "HSE06": 0.43, "PBEsol": 0.39}, "initial-state_part_in_r²SCAN_eV": 0.42, "final-state_part_in_r²SCAN_eV": 0.0}], "in_r²SCAN": {"bader_charge_without_and_with_the_hole_e": [-2.29, -1.72], "correction_for_the_hole's_images_already_included_eV": 1.96}}, {"line": "Si 2p3/2", "atom": "Si9", "which_is": "surface Si bonded to 3 N, and to C of the species", "atoms_like_it_with_itself": 1, "bond_lengths_ang": {"N": [1.61, 1.74, 1.78], "species C": [2.18]}, "height_over_the_clean_face's_outermost_heavy_atom_ang": -0.3, "binding_energy_eV": {"r²SCAN": 107.27, "HSE06": 107.37, "PBEsol": 107.17}, "shifts": [{"from": "the substrate's own line", "eV": {"r²SCAN": 0.46, "HSE06": 0.56, "PBEsol": 0.44}, "initial-state_part_in_r²SCAN_eV": 0.58, "final-state_part_in_r²SCAN_eV": -0.12}], "in_r²SCAN": {"bader_charge_without_and_with_the_hole_e": [2.97, 2.69], "correction_for_the_hole's_images_already_included_eV": 1.91}}], "agreement_of_the_functionals": {"shifts_whose_sign_they_agree_on": 9, "shifts_whose_sign_they_disagree_on": 0, "other_shifts_within_0.1_eV_of_zero_in_one_or_more": 2, "their_mean_span": "0.04 eV, or 10% of the shifts' mean size"}, "clean_face's_top_atoms'_binding_energies_in_r²SCAN_eV": ["N bonded to 3 Si, 0.0 Å deep: 404.16", "Si bonded to 3 N, 0.5 Å deep: 107.24", "N bonded to 2 Si, 0.2 Å deep: 401.74", "Si bonded to 4 N, 1.6 Å deep: 106.64", "N bonded to 3 Si, 1.7 Å deep: 402.12", "N bonded to 3 Si, 1.7 Å deep: 402.98"], "structure": {"about": "In Å, with z along the outward normal. The atoms with lines are numbered, and the rest of the species and the slab's nearest atoms follow.", "cell_ang": [[13.158, 0.0, 0.0], [-6.579, 11.395, 0.0], [0.0, 0.0, 21.0]], "atoms": ["Si1 0.00 0.00 0.00", "N2 -0.11 3.25 -0.10", "C3 1.91 -0.20 0.00", "C4 -0.57 -1.74 0.33", "C5 -0.83 0.86 1.44", "C6 -0.87 4.16 0.75", "Si7 -0.67 2.51 -1.52", "N8 -0.12 0.86 -1.56", "Si9 3.23 0.01 -1.72", "H -1.64 -1.80 0.50", "H -0.27 -2.48 -0.40", "H -0.06 -1.97 1.28", "H 1.83 -1.05 -0.73", "H 2.46 -0.56 0.87", "H 2.21 0.83 -0.24", "H -0.35 1.74 1.85", "H -0.93 0.12 2.23", "H -1.84 1.15 1.14", "C 1.25 3.12 0.38", "H -0.65 3.94 1.80", "H -1.94 4.06 0.60", "H -0.60 5.21 0.55", "H 1.29 2.53 1.31", "H 1.67 4.10 0.60", "H 1.90 2.67 -0.37", "N 4.08 1.37 -1.64", "N 2.14 -0.11 -3.08", "Si 0.40 0.09 -3.06", "N -0.23 3.28 -3.04", "N 4.17 -1.48 -1.44", "N -2.46 2.35 -1.42", "N 1.74 -2.86 -1.66", "N 1.76 4.89 -1.71", "N -2.55 -2.42 -1.67", "N -2.51 5.17 -1.66", "Si 3.33 -2.90 -1.91", "N -0.28 -1.49 -3.05", "Si 4.61 2.12 -3.03", "Si 3.08 -0.05 -4.57", "Si -3.27 3.78 -1.90", "Si 0.78 -2.87 -3.06", "Si 3.33 4.72 -1.92", "N -0.01 0.93 -4.54", "Si 5.83 -1.51 -1.90", "Si -0.71 2.52 -4.54", "Si 0.76 4.73 -3.05", "N -2.60 -0.01 -3.14", "Si -3.30 0.94 -1.92", "Si 5.84 6.10 -1.88"]}, "run_times": ["the ground state of a slab in VASP, in PBEsol and then r²SCAN and then HSE06, with its answer to a field (145 atoms): 1,239 s on 16 vCPUs (Intel Xeon).", "a core hole of a slab in VASP, in PBEsol and then r²SCAN and then HSE06, 9 runs (145 atoms): 717 to 1,336 s each on 16 vCPUs (AMD EPYC)."]}